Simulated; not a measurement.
{"formula": "Ba2P6O17", "space_group": "P2_1/c", "property": "refractive index and optical absorption", "method": {"name": "r²SCAN by independent particles, moved to HSE06's gap, without excitons, local fields, phonons or spin–orbit coupling", "program": "dft", "known_error": "In our tests on 54 crystals with direct gaps over 1.2 eV, it missed the refractive index measured below the gap by 3% on average, while Abbe numbers were about a quarter too high, and absorption near the edge was often only half the measured."}, "notes": ["The onsets share the error of HSE06's gap. In our tests on 19 crystals other than halides to which it gave over 6 eV, HSE06 missed the measured gap, mostly an edge of absorption, by 0.65 eV on average, and was usually too narrow.", "The remaining notes are on the crystal's structure and ground state.", "The gap in r²SCAN is typically 20 to 30% too narrow, by our tests."], "caution": "The crystal's structure or ground state is in some doubt; see the notes after the results.", "values": {"refractive_index_at_long_wavelengths": 1.48, "electronic_permittivity": 2.2, "refractive_index_at_589_nm": 1.49, "refractive_index_at_589_nm_by_polarisation": {"along b": 1.48, "at 4° from c": 1.48, "nearly perpendicular to the bc plane": 1.51}, "birefringence_at_long_wavelengths": 0.036, "birefringence_at_589_nm": 0.037, "abbe_number": 76, "onset_of_direct_absorption_at_1_per_μm_eV": 7.87, "onset_above_band_gap_eV": 0.79, "onset_of_direct_absorption_at_10_per_μm_eV": 8.8, "direct_absorption_at_589_nm_per_μm": 0, "efficiency_of_an_ideal_solar_cell_0.5_μm_thick_by_direct_absorption_percent": 0.0}, "structure": {"cell": {"a": 6.467, "b": 18.628, "c": 8.005, "beta": 109.6}, "sites": [["Ba", "4e", 0.418, 0.0773, 0.6535], ["P", "4e", 0.0155, 0.0314, 0.1879], ["P", "4e", 0.1581, 0.682, 0.0272], ["P", "4e", 0.1861, 0.6711, 0.4083], ["O", "2a", 0, 0, 0], ["O", "4e", -0.0393, 0.6362, 0.975], ["O", "4e", -0.0136, 0.6177, 0.3504], ["O", "4e", 0.0708, 0.7374, 0.4604], ["O", "4e", 0.1858, 0.5126, 0.2736], ["O", "4e", 0.2387, 0.0158, 0.3159], ["O", "4e", 0.2407, 0.6945, 0.2403], ["O", "4e", 0.3534, 0.6656, 0.9781], ["O", "4e", 0.381, 0.645, 0.5494]], "relaxed_in": "r²SCAN", "starting_structure": "a calculated one from the Materials Project"}, "ground_state": {"method": "r²SCAN", "program": "dft", "energy_above_hull_meV_per_atom": 28, "magnetic_order": "none"}, "notes_on_the_results": {"notes": ["Every transition is moved up by 1.06 eV, which makes the least direct gap 7.12 eV, as in HSE06. The band gap in HSE06 is 7.07 eV, and without phonons nothing is absorbed between the two.", "The transition across r²SCAN's least direct gap, at Γ, is weak: its Kane energy 2|p|²/m is 0.05 eV, as a mean over polarisations. That is summed over the 2 transitions within about 0.03 eV of the lowest. The first transition at that point whose mean Kane energy is 1 eV or more lies 1.51 eV higher.", "Direct absorption that is under 1 per μm, but can still matter in a thick piece, begins at the least direct gap of 7.12 eV.", "Some polarisation reaches 1 per μm at 7.81 eV, and at 8.08 eV all of them do, a spread of 0.27 eV. The first polarisation lies along b and the last at 37° from c, 90° apart.", "Up to 14 eV, the mean ε₂, smoothed by 0.1 eV, has a peak of 2.6 at 10.9 eV.", "The remaining notes are on the crystal's structure and ground state.", "The crystal's relaxation moved far from the starting structure.", "The crystal lies 28 meV per atom above another structure of this formula, one from the Materials Project in space group P2_1."]}, "run_times": {"this_property": ["HSE06 single point with band energies (50 atoms, 9 k-points, bands at 8 k-points): 48 s on 32 vCPUs (Intel Xeon).", "r²SCAN single point with independent-particle optics (50 atoms, 20 k-points, 364 bands, k·p interpolation between the k-points): 3.0 min on 16 vCPUs (Intel Xeon).", "r²SCAN single point with independent-particle optics (50 atoms, 20 k-points, 1 k-point for the optics, 138 empty bands): 76 s on 16 vCPUs (Intel Xeon).", "Together these used 94 vCPU-minutes."]}}